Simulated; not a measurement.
{"formula": "Sc8Fe2Rh", "space_group": "C2/m", "property": "relaxed structure and formation energy", "method": {"name": "r²SCAN", "program": "dft", "known_error": "On magnetic metals in our tests, it missed measured formation enthalpies by 0.08 eV per atom and volumes by 2% on average. Its competing phases and elements may have used any of our builds. Put on one zero, their energies agreed within 0.13 meV per atom in nine of ten, but about one magnetic run in fifty ended in another state."}, "notes": ["A learned potential took the relaxation's first steps, and DFT finished it. No distortion of lower symmetry was looked for, except any that an order of spins or orbitals brings, so the crystal may be unstable against one.", "The hull is built from a list of measured and predicted phases of these elements, in the same method. Most of those were relaxed by a learned potential and then loosely by DFT, which in a few left the potential's cell as it was.", "In our tests the cohesive energies of 22 transition metals missed by 0.4 eV per atom on average, and a compound carries its elements' errors in proportion.", "The states at the Fermi level are averaged over about 0.1 eV.", "A label such as Sc1 counts that element's sites, in the structure's order.", "The formation energy is relative to hcp Sc (ferromagnetic in r²SCAN, unlike the real metal; the moments lower that metal by about 40 meV per Sc atom), ferromagnetic bcc Fe and fcc Rh.", "Our list of phases has no other structure of this formula, so none was compared.", "r²SCAN puts the magnetic metals Cr, Fe and Co too low in energy beside many of their compounds, so one that has been made can seem unstable, most of all where that element is among its competing phases. In our tests, the formation energies of CoSb, Co₂P, Zr₂Co, HfCo₂, FeGe, FeSi and Cr₃Si lay about 0.1 to 0.2 eV per atom above measured ones, but those of Pt's alloys with Cr or Fe (CrPt₃, FePt, FePt₃ and Fe₃Pt) lay about as far below.", "r²SCAN can give a metal moments that are too large, or that the real one lacks, and can choose the wrong order."], "values": {"formation_energy_eV_per_atom": -0.096, "energy_above_hull_meV_per_atom": 154, "cohesive_energy_eV_per_atom": 4.37, "band_gap_eV": 0.0, "states_at_fermi_level_per_eV_per_atom": 0.74, "unenhanced_sommerfeld_coefficient_mJ_per_K2_per_mol_of_atoms": 1.75, "density_g_per_cm3": 4.22, "volume_Å3_per_atom": 20.54, "magnetic_order": "antiferromagnetic", "kind_of_order_is_decided_in_this_method": true, "net_moment_μB_per_formula_unit": 0.0, "dimensions_of_bonding": 3, "is_polar": false, "nearest_neighbours_Å": {"Sc–Rh": 2.53, "Sc–Fe": 2.61}, "neighbours": {"Sc1": "1 Rh at 2.53 Å, 2 Fe at 2.83 Å and 6 Sc (2 at 3.14, 2 at 3.15 and 2 at 3.17 Å)", "Sc2": "1 Rh at 2.70 Å, 2 Fe at 2.73 Å and 8 Sc at 3.20 to 3.58 Å", "Sc3": "2 Fe at 2.61 and 2.63 Å (106° apart), 9 Sc at 3.01 to 3.58 Å and 2 Rh at 3.36 and 3.38 Å", "Fe": "8 Sc at 2.61 to 2.83 Å", "Rh": "12 Sc (4 at 2.53 to 2.70 and 8 at 3.36 to 3.38 Å) [distorted cuboctahedron]"}, "lowest_mixture_of_other_formulas": [{"formula": "Sc", "share_of_atoms": 0.386}, {"formula": "Sc11Rh4", "space_group": "Fm-3m", "share_of_atoms": 0.341, "formation_energy_eV_per_atom": -0.601, "structure_is_by_analogy": true}, {"formula": "ScFe2", "space_group": "Fd-3m", "share_of_atoms": 0.273, "formation_energy_eV_per_atom": -0.164, "structure_is_from": "the Materials Project"}], "energy_above_that_mixture_meV_per_atom": 154}, "structure": {"cell": {"a": 7.854, "b": 11.695, "c": 5.188, "beta": 108.54}, "sites": [["Sc", "4g", 0, 0.2167, 0], ["Sc", "4i", 0.3627, 0, 0.1867], ["Sc", "8j", 0.2022, 0.131, 0.5995], ["Fe", "4h", 0, 0.3134, 0.5], ["Rh", "2a", 0, 0, 0]], "relaxed_in": "r²SCAN", "before_relaxation": {"source": "a calculated one from the Alexandria database", "space_group": "C2/m", "cell": {"a": 7.81, "b": 11.48, "c": 5.175, "beta": 107.13}, "sites": [["Sc", "4g", 0, 0.2233, 0], ["Sc", "4i", 0.366, 0, 0.1889], ["Sc", "8j", 0.1992, 0.1318, 0.5935], ["Fe", "4h", 0, 0.3139, 0.5], ["Rh", "2a", 0, 0, 0]]}}, "run_times": {"relaxation_and_ground_state": ["The learned potential PET-OMat, first guess at the structure, which DFT may not use (11 atoms): 18 s on 4 vCPUs (Intel Xeon).", "r²SCAN single point, 2 runs (11 atoms): 20 s (45 k-points, spin-polarised) and 23 s (200 k-points, light settings) on 4 vCPUs (AMD EPYC).", "r²SCAN single point, 25 runs (spin-polarised): from 13 s (11 atoms, 192 k-points, light settings) to 1.8 min (22 atoms, 100 k-points, light settings) on 16 vCPUs, summing to 14 min.", "r²SCAN relaxation, 2 runs (spin-polarised): 44 s (11 atoms, 200 k-points, 6 steps) and 94 s (22 atoms, 96 k-points, 7 steps) on 16 vCPUs (AMD EPYC).", "r²SCAN single point with band energies (22 atoms, 245 k-points, bands at 170 k-points, spin-polarised): 1.9 min on 16 vCPUs (AMD EPYC).", "Together these used 5.0 vCPU-hours."]}}